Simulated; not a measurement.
{"formula": "TaVPt2", "space_group": "P4/mmm", "property": "relaxed structure and formation energy", "method": {"name": "r²SCAN", "program": "dft", "known_error": "On magnetic metals in our tests, it missed measured formation enthalpies by 0.08 eV per atom and volumes by 2% on average. Its competing phases and elements may have used any of our builds. Put on one zero, their energies agreed within 0.13 meV per atom in nine of ten, but about one magnetic run in fifty ended in another state."}, "notes": ["A learned potential took the relaxation's first steps, and DFT finished it. No distortion of lower symmetry was looked for, except any that an order of spins or orbitals brings, so the crystal may be unstable against one.", "The values with spin–orbit coupling rest on a further run, with no atom moved and the spins started along c. All the others leave it out.", "The hull is built from a list of measured and predicted phases of these elements, in the same method. Most of those were relaxed by a learned potential and then loosely by DFT, which in a few left the potential's cell as it was.", "In our tests the cohesive energies of 22 transition metals missed by 0.4 eV per atom on average, and a compound carries its elements' errors in proportion.", "The states at the Fermi level are averaged over about 0.1 eV.", "The formation energy is relative to bcc Ta, bcc V and fcc Pt.", "Our list of phases has no other structure of this formula, so none was compared."], "caution": "Some of these results are doubtful; see the notes after them.", "structure": {"cell": {"a": 3.886, "c": 4.018}, "sites": [["Ta", "1a", 0, 0, 0], ["V", "1c", 0.5, 0.5, 0], ["Pt", "2e", 0, 0.5, 0.5]], "relaxed_in": "r²SCAN", "before_relaxation": {"source": "a calculated one from the Alexandria database", "space_group": "P4/mmm", "cell": {"a": 3.897, "c": 4.049}, "sites": [["Ta", "1a", 0, 0, 0], ["V", "1c", 0.5, 0.5, 0], ["Pt", "2e", 0, 0.5, 0.5]]}}, "values": {"formation_energy_eV_per_atom": -0.668, "energy_above_hull_meV_per_atom": 19, "cohesive_energy_eV_per_atom": 6.67, "band_gap_eV": 0.0, "states_at_fermi_level_per_eV_per_atom": 0.68, "unenhanced_sommerfeld_coefficient_mJ_per_K2_per_mol_of_atoms": 1.6, "density_g_per_cm3": 17.02, "volume_Å3_per_atom": 15.17, "magnetic_order": "antiferromagnetic", "kind_of_order_is_decided_in_this_method": true, "net_moment_μB_per_formula_unit": 0.0, "formation_energy_with_spin_orbit_eV_per_atom": -0.668, "band_gap_with_spin_orbit_eV": 0.0, "states_at_fermi_level_with_spin_orbit_per_eV_per_atom": 0.67, "dimensions_of_bonding": 3, "is_polar": false, "nearest_neighbours_Å": {"Pt–Pt": 2.75, "Ta–V": 2.75}, "neighbours": {"Ta": "4 V at 2.75 Å and 8 Pt at 2.80 Å [cuboctahedron]", "V": "4 Ta at 2.75 Å and 8 Pt at 2.80 Å [cuboctahedron]", "Pt": "4 Pt at 2.75 Å, 4 Ta at 2.80 Å and 4 V at 2.80 Å [cuboctahedron]"}, "shortest_distances_of_other_pairs_Å": {"Ta–Ta": 3.89, "V–V": 3.89}, "lowest_mixture_of_other_formulas": [{"formula": "TaPt2", "space_group": "Cmcm", "share_of_atoms": 0.5, "formation_energy_eV_per_atom": -0.817, "structure_is_from": "the Materials Project"}, {"formula": "V3Pt", "space_group": "Pm-3n", "share_of_atoms": 0.333, "formation_energy_eV_per_atom": -0.492, "structure_is_from": "the Materials Project"}, {"formula": "TaPt", "space_group": "P4/mmm", "share_of_atoms": 0.167, "formation_energy_eV_per_atom": -0.69, "structure_is_by_analogy": true}], "energy_above_that_mixture_meV_per_atom": 19}, "notes_on_the_results": {"notes": ["Only some starts reach its moments, and DFT often gives such a metal moments that the real one lacks, so this one's may not be real."]}, "run_times": {"relaxation_and_ground_state": ["The learned potential PET-OMat, first guess at the structure, which DFT may not use (4 atoms): 7 s on 4 vCPUs (AMD EPYC).", "r²SCAN single point, 14 runs: from 6 s (4 atoms, 150 k-points, spin-polarised) to 32 s (8 atoms, 384 k-points, spin-polarised, light settings) on 4 vCPUs (AMD EPYC), summing to 3.1 min.", "r²SCAN single point, 4 runs (spin-polarised): from 13 s (8 atoms, 12×12×12 k-mesh) to 28 s (8 atoms, 1,728 k-points) on 16 vCPUs (AMD EPYC), summing to 93 s.", "r²SCAN relaxation, 4 runs (4 atoms, 588 k-points, spin-polarised): from 17 s (5 steps) to 23 s (6 steps) on 4 vCPUs (AMD EPYC), summing to 78 s.", "r²SCAN relaxation, 7 runs: from 7 s (8 atoms, 7×7×7 k-mesh, spin-polarised, 5 steps) to 31 s (8 atoms, 12×12×12 k-mesh, spin-polarised, 5 steps) on 16 vCPUs (AMD EPYC), summing to 1.9 min.", "r²SCAN single point, 3 runs (8 atoms, spin-polarised): from 43 s (726 k-points) to 5.2 min (792 k-points) on 16 vCPUs (AMD EPYC), summing to 11 min.", "r²SCAN relaxation, 4 runs: from 2.3 min (4 atoms, 3,528 k-points, 6 steps) to 5.0 min (8 atoms, 300 k-points, spin-polarised, 5 steps) on 16 vCPUs (AMD EPYC), summing to 14 min.", "r²SCAN single point with band energies (8 atoms, 12×12×12 k-mesh, bands at 163 k-points, spin-polarised): 27 s on 16 vCPUs (AMD EPYC).", "r²SCAN single point with density of states (8 atoms, 6×6×6 k-mesh, 12×12×12 k-mesh for the density of states, spin-polarised): 14 s on 16 vCPUs (AMD EPYC).", "r²SCAN+SOC single point with density of states (8 atoms, 6×6×6 k-mesh, 12×12×12 k-mesh for the density of states): 32 s on 16 vCPUs (AMD EPYC).", "Together these used 8.2 vCPU-hours."]}}